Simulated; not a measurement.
{"title": "HF splitting its H–F bond, from starts over ZnF and O, on bare amorphous InGaZnO₄ (after 1 HF)", "sort": "a cation's further halogenation", "process": "chemical etching, by neutral molecules or atoms in a vacuum, with no ions, light or solvent", "equation": "*ZnF + HF(g) → *ZnF–F + H (on 1 O)", "notation": "A star marks an atom that is bound to the rest of the solid, a dot a dangling bond, and (g) one molecule or atom in the gas. A cation is written with every halogen that touches it, shared ones included, and without its other anions, so that isn't its valence.", "surface": "bare amorphous InGaZnO₄. The surface had already been through *Zn + *O + HF(g) → *Zn–F + *O–H. Each earlier step gave the lowest such product that a search found, whatever its barrier.", "molecules": ["HF, hydrogen fluoride"], "series": [{"series": "A molecule parts over two of the surface's atoms (the etchant: HF; the proton's relay: none; the earlier steps: 1 × HF on one cation; the atoms to which its halves are drawn: a cation and O)", "what_changes": "the surface and its site", "here": "bare amorphous InGaZnO₄; Zn and O"}, {"series": "A molecule parts over two of the surface's atoms (the etchant: HF; the proton's relay: none; the surface: bare amorphous InGaZnO₄; the atoms to which its halves are drawn: Zn and O; the earlier steps' gas: HF)", "what_changes": "the number of earlier steps on that atom", "here": "1"}, {"series": "A molecule parts over two of the surface's atoms (the etchant: HX; the proton's relay: none; the surface: bare amorphous InGaZnO₄; the earlier steps: 1 × HX on one Zn; the atoms to which its halves are drawn: Zn and O)", "what_changes": "the halogen X", "here": "F"}], "method": {"slab": "The slab was cut from a glass that the learned potential PET-MAD-S 1.6 quenched from the melt, and that r²SCAN+rVV10 relaxed to zero stress. Its lower part is held, and carries three split water molecules. That potential placed the water, and annealed the slab, and r²SCAN+rVV10 then chose among several forms. For this record DFT relaxed all but the 49 held atoms of the slab's 95 (Ga₁₂In₁₂Zn₁₂H₇O₅₁F), in a periodic cell of 10.83 by 10.76 Å at 88° (1.16 nm²) that is 27.5 Å high. The cell's sides and the held atoms' places were set beforehand, with our DFT code, another plane-wave PAW code.", "dft": "Plane-wave PAW DFT in VASP 6.6.1, with a cutoff of 500 eV, the Γ point alone, Gaussian smearing of 0.01 eV and a dipole correction. Each gas is one molecule in a box, at the same cutoff. The PAW datasets are VASP's F_GW_new, Ga_d, H_GW, In_d, O_GW_new and Zn_GW, whose projectors are applied in real space on slabs. Structures were converged on r²SCAN+rVV10's own forces, to 0.03 eV/Å unless a doubt says otherwise, by our optimiser, in which a learned potential only chooses the next point. Each energy is then a single point from a fresh start, with its total moment held at a whole number. Where a closed shell on a slab had orbitals that polarise easily, or a narrow gap, a start with opposed moments was tried too, and a triplet if that won, if the gap was narrow or, in r²SCAN+rVV10, if one atom had filled and empty levels close together. A molecule with a small gap was tried at other total moments. Other methods began from r²SCAN+rVV10's moments, and on a slab kept an open shell's total. The lowest state is given, and that search can miss a lower one. The values in HSE06-D3(BJ), rev-vdW-DF2 and RPBE are such single points on r²SCAN+rVV10's structures, and not those methods' own minima or saddles. RPBE has no dispersion term, so can put a state that dispersion binds, as it does a large adsorbed molecule, far too high. Short launches in RPBE start each run, seed its spins, and print the charges of r²SCAN+rVV10's orbitals, which they then hold still. Their energies and forces, of which VASP can warn, aren't used. HSE06's exact exchange is on VASP's coarser grid (PRECFOCK = Fast), which by an estimate puts about 1% of such cases off by 0.02 to 0.05 eV, or over 10% of a small value.", "search": "Paths were searched with the potential PET-MAD (PET-MAD-S 1.6, learned from r²SCAN without spin), with D3(BJ) added. From 6 choices of reacting atoms it relaxed 115 poses with the bonds half made, tried to climb from 14 of them to saddles, and drove the bonds from 10 other starts, and found 16 paths, repeats included. The choices were of these sorts: over two atoms that aren't bonded; over two bonded atoms. One of the lowest paths was then tried in DFT. A lower path, or another reaction altogether, may exist. Any barrier between the gas and the path's start wasn't searched for in DFT. Beside those counts, a second search from 29 new starts, with another learned potential, offered DFT two further paths.", "zero_point_terms": "They are harmonic, from the vibrations of 11 atoms at and around the reacting bonds, with all the others held. DFT's are from central differences of 0.03 Å, which soften the turning of an X–H, so that a free H₂'s or HF's reads up to about 200i cm⁻¹. "}, "known_errors": ["This sort of step hasn't been checked against measurements. Where 17 saddles from the same search were set against experiments, mostly for small molecules on silicon and metals, r²SCAN+rVV10's energy from the gas was off by 0.38 eV on average (70% of their mean size), and too low in 16. These checks, and any counts of repeated searches, are from calculations in our DFT code, another code. The quickest 26 of 28 steps that were searched afresh in both codes had the same sort of outcome, though in one a search found only a part of the path. Their r²SCAN+rVV10 barriers and other energies differed by a mean 0.018 eV (under 2%), and by at most 0.05 eV but for two reaction energies (0.13 and 0.28 eV), whose searches probably found different products. The other 2 weren't compared.", "In a random 44 steps with a whole barrier, a harder search from another seed moved that by a mean 0.04 eV (3%), and lowered no highest saddle by over 0.05 eV, but in two it found only a barrier 0.3 or 0.5 eV (5 or 48%) higher. Of eight with a partial or stray path, it lowered one by 1.05 eV (75% of those barriers' mean). Of 11 with no barrier, it gave a saddle in one. ", "Energies are electronic ones, extrapolated to no smearing, with no zero-point, thermal or entropy terms and no spin–orbit coupling. They hold for this slab and coverage, and the slab's size wasn't varied for this case.", "A surface that earlier steps prepared may not be in its lowest form. "], "doubts": ["This is one patch of 1.2 nm² of one glass, whose sites differ from each other and from other patches'.", "Some of these results are doubtful; see the notes after them."], "reacting_bonds": {"mechanism_searched": "The molecule's F goes to Zn. Its H is drawn towards O, but may end elsewhere.", "site_and_mechanism": "over two atoms that aren't bonded", "bonds_to_form": ["Zn62–F96"], "bonds_to_break": ["F96–H97"], "pairs_that_the_search_drew_together": ["O66–H97"]}, "outcome": "No barrier was found along this path. DFT followed it downhill to the reacted state. It starts 0.13 eV below the reactants apart, with the gas's nearest atom 2.4 Å from one of the surface's. The gas can also stay whole, as the adsorbed complex, and the barrier from that is unknown.", "values": [{"quantity": "barrier from the path's start to its end", "definition": "No saddle was found, in r²SCAN+rVV10. The other methods didn't test that.", "eV": {"r²SCAN+rVV10": 0.0}}, {"quantity": "adsorption energy"}, {"quantity": "reaction energy", "definition": "The energy of the path's end less that of the reactants apart. It's negative where the step releases energy. The product is the minimum in which this path ends, and may not be the lowest.", "eV": {"r²SCAN+rVV10": -0.9, "HSE06-D3(BJ)": -0.72, "rev-vdW-DF2": -0.74, "RPBE": -0.38}, "agreement": "The slab's 3 methods with dispersion agree on the sign, and span 0.18 eV, or 20% of r²SCAN+rVV10's value. RPBE, without dispersion, has the same sign as r²SCAN+rVV10.", "zero_point_term_to_add_eV": {"r²SCAN+rVV10": 0.06}}, {"quantity": "reaction energy to the lowest product found", "definition": "The energy of the same bond's splitting, to the lowest product of a separate search over sites and conformers, which a learned potential proposed and DFT relaxed. No path to that product was calculated. This case's series take this value. Its route or site: over two bonded atoms. In it Zn62 is bonded to F94, O74, O80, F96 and O68; O71 is bonded to H97, Ga83 and In59; F96 is bonded to Zn62, In59 and In64; H97 is bonded to O71. The lowest product also has Zn62–O68 formed, and Zn62–O71 and In64–O74 parted, which its energy includes. In the lowest product F96 lies 1.7 Å under Zn62, where it may not get directly from the gas.", "eV": {"r²SCAN+rVV10": -1.4, "HSE06-D3(BJ)": -1.24, "rev-vdW-DF2": -1.17, "RPBE": -0.85}, "agreement": "The slab's 3 methods with dispersion agree on the sign, and span 0.23 eV, or 16% of r²SCAN+rVV10's value. RPBE, without dispersion, has the same sign as r²SCAN+rVV10."}], "notes": ["The search met a form of the surface 0.14 eV below the one that it began from, and energies count from the lower. A state that doesn't share that form may be too high by about as much."], "states": {"about": "All of these are r²SCAN+rVV10's, unless a key names another method. An atom's number is its place in the cell, and a bonded neighbour is any atom within about 1.3 times the sum of the covalent radii, which at a saddle can be a mere contact. Energies count from the surface before the step, with any arriving gas far away. Stiff vibrations are the harmonic ones above 1300 cm⁻¹, of the atoms around the reacting bonds alone. A slab's gap and edges are those of the whole thin slab at its k-points, surface states and underside included, so they aren't the material's own. Where a molecule has no bound empty level, its LUMO is a state of its box. The dipole is the whole cell's, and is positive where its positive end is on top. Bader's charges are from VASP's smooth valence density, in basins that critic2 found, and in tests lay up to 0.23 e from those of our DFT code (about 6% of Si's, and 10% of H's). ", "in_order": [{"state": "the surface before the step", "is": "a minimum", "stiff_vibrations_per_cm": [3257], "bonded_neighbours_Å": {"Zn62": "F94 1.96, O74 1.96, O71 1.98, O80 2.04", "O66": "Ga81 1.81, Ga83 1.83"}, "bader_charges_e": {"Zn62": 1.34, "O66": -1.18}, "gap_eV": {"r²SCAN+rVV10": 1.7, "HSE06-D3(BJ)": 2.84}, "band_edges_from_the_vacuum_eV": {"r²SCAN+rVV10": {"highest_filled": -6.93, "lowest_empty": -5.23}, "HSE06-D3(BJ)": {"highest_filled": -7.78, "lowest_empty": -4.94}}, "dipole_e_Å": -1.13}, {"state": "the arriving gas", "is": "a molecule of HF", "lengths_Å": {"F96–H97": 0.92}, "stiff_vibrations_per_cm": [4055], "bonded_neighbours_Å": {"F96": "H97 0.92", "H97": "F96 0.92"}, "bader_charges_e": {"F96": -0.77, "H97": 0.77}, "homo_lumo_gap_eV": {"r²SCAN+rVV10": 9.72, "HSE06-D3(BJ)": 10.73}}, {"state": "the adsorbed complex", "is": "a minimum off the path, the lowest that was found with the gas whole, which may lie at another site", "energy_eV": -0.96, "lengths_Å": {"F96–H97": 1.11, "F96–Zn73": 1.98, "H97–F94": 1.16}, "stiff_vibrations_per_cm": [1301, 1634, 3266], "bonded_neighbours_Å": {"Zn73": "O61 1.88, O69 1.88, O80 2.15, F96 1.98", "F94": "H97 1.16, Zn62 1.93", "F96": "H97 1.11, Zn73 1.98", "H97": "F96 1.11, F94 1.16"}, "bader_charges_e": {"Zn73": 1.33, "F94": -0.76, "F96": -0.77, "H97": 0.75, "sum over the atoms from the gas": -0.02}, "gap_eV": {"r²SCAN+rVV10": 1.72, "HSE06-D3(BJ)": 2.87}, "dipole_e_Å": -1.31, "other_bonds_since_the_reactants": "Zn73–F96 and F94–H97 formed, and Zn73–F94 parted"}, {"state": "the path's start", "is": "no minimum, but the point from which DFT's free relaxation began, as the potential's search placed it", "energy_eV": -0.13, "lengths_Å": {"Zn62–F96": 4.15, "F96–H97": 0.93, "O66–H97": 2.37}, "other_bonds_since_the_reactants": "O74–H95 formed, and O82–H95 parted"}, {"state": "the path's end", "is": "a minimum", "energy_eV": -0.9, "lengths_Å": {"Zn62–F96": 1.91, "F96–H97": 1.44, "O66–H97": 1.03}, "stiff_vibrations_per_cm": [2635, 2843], "bonded_neighbours_Å": {"Zn62": "F96 1.91, F94 2.12, O80 2.04, O74 2.07, O71 2.13", "O66": "H97 1.03, Ga81 1.90, Ga83 1.95", "F96": "Zn62 1.91", "H97": "O66 1.03"}, "bader_charges_e": {"Zn62": 1.4, "O66": -1.25, "F96": -0.77, "H97": 0.68, "sum over the atoms from the gas": -0.08}, "gap_eV": {"r²SCAN+rVV10": 1.52, "HSE06-D3(BJ)": 2.63}, "dipole_e_Å": -1.25, "other_bonds_since_the_reactants": "O74–H95 and Zn75–F94 formed, and O82–H95 parted"}]}, "structures": {"about": "Positions in Å of the reacting groups and the atoms that hold them, with the vacuum along +z. The minima and saddles are r²SCAN+rVV10's. The slab is periodic in its plane, so two bonded atoms may be printed a cell apart.", "the path's start": "Zn62 9.16 0.06 15.90; O66 7.19 -2.62 17.09; O71 7.32 -0.02 15.21; O74 9.32 2.09 15.74; O80 10.37 -1.09 14.77; Ga81 8.31 -3.78 16.22; Ga83 6.76 -1.74 15.53; F94 10.18 -0.82 17.29; F96 7.93 -0.88 19.75; H97 7.75 -1.53 19.12", "the path's end": "Zn62 9.28 0.03 16.09; O66 7.08 -2.73 17.00; O71 7.39 0.01 15.11; O74 9.39 2.07 15.77; O80 10.33 -1.17 14.81; Ga81 8.35 -3.85 16.12; Ga83 6.80 -1.67 15.38; F94 11.11 -0.45 17.04; F96 8.47 -0.85 17.59; H97 7.63 -2.02 17.51"}, "notes_on_the_results": {"doubts": ["By the path's end, O82–H95 parted too. The search didn't ask for that, and the energies include it."]}, "run_times": ["search for the lowest product with the learned potential PET-MAD and D3(BJ), 2 runs (95 to 97 atoms): 312 to 534 s each on 16 vCPUs (AMD EPYC).", "r²SCAN+rVV10 relaxation in VASP, with the learned potential PET-MAD choosing the steps, 12 runs (93 to 97 atoms): 811 to 4,615 s each on 32 vCPUs (AMD EPYC, Intel Xeon).", "r²SCAN+rVV10 single point in VASP, after a rough start in RPBE, 13 runs (93 to 97 atoms): 550 to 1,537 s each on 32 vCPUs (AMD EPYC, Intel Xeon).", "r²SCAN+rVV10 relaxation of a molecule in VASP, with the learned potential PET-MAD choosing the steps (2 atoms): 112 s on 8 vCPUs (AMD EPYC).", "r²SCAN+rVV10 single point of a molecule in VASP, after a rough start in RPBE (2 atoms): 94 s on 8 vCPUs (AMD EPYC).", "relaxations with the learned potential PET-MAD and D3(BJ) (95 atoms): 205 s on 8 vCPUs (AMD EPYC).", "search for the step's paths with the learned potential PET-MAD and D3(BJ) (97 atoms): 1,658 s on 16 vCPUs (AMD EPYC).", "starts for a second search with the learned potential PET-MAD and D3(BJ) (97 atoms): 296 s on 8 vCPUs (AMD EPYC).", "searches for saddles and their ends with a learned potential, and not DFT (97 atoms): 49 s on one shared H100.", "single points on a second search's paths with the learned potential PET-MAD and D3(BJ) (97 atoms): 94 s on 4 vCPUs (Intel Xeon).", "r²SCAN+rVV10 search for saddles and their ends in VASP, with the learned potential PET-MAD choosing the steps (97 atoms): 3,894 s on 32 vCPUs (AMD EPYC).", "rev-vdW-DF2 single point in VASP, after a rough start in RPBE, 4 runs (95 to 97 atoms): 586 to 921 s each on 16 vCPUs (AMD EPYC, Intel Xeon).", "RPBE single point in VASP, after a rough start in RPBE, 4 runs (95 to 97 atoms): 321 to 486 s each on 16 vCPUs (AMD EPYC, Intel Xeon).", "HSE06-D3(BJ) single point in VASP, after a rough start in RPBE, 4 runs (95 to 97 atoms): 1,311 to 1,556 s each on 32 vCPUs (AMD EPYC, Intel Xeon).", "rev-vdW-DF2 single point of a molecule in VASP, after a rough start in RPBE (2 atoms): 34 s on 8 vCPUs (AMD EPYC).", "RPBE single point of a molecule in VASP, after a rough start in RPBE (2 atoms): 20 s on 8 vCPUs (AMD EPYC).", "HSE06-D3(BJ) single point of a molecule in VASP, after a rough start in RPBE (2 atoms): 30 s on 8 vCPUs (AMD EPYC).", "r²SCAN+rVV10 force constants by finite differences in VASP, 3 runs (95 to 97 atoms): 8,689 to 11,502 s each on 32 vCPUs (AMD EPYC).", "r²SCAN+rVV10 force constants by finite differences in VASP (2 atoms): 263 s on 8 vCPUs (AMD EPYC)."]}